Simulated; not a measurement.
{"formula": "YRu2Sb2", "space_group": "I4/mmm", "property": "relaxed structure and formation energy", "method": {"name": "r²SCAN", "program": "dft", "known_error": "On compounds other than oxides and halides in our tests, it missed measured formation enthalpies by 0.06 eV per atom and volumes by 1.6% on average. Its competing phases and elements may have used any of our builds. Put on one zero, their energies agreed within 0.13 meV per atom in nine of ten, but about one magnetic run in fifty ended in another state."}, "notes": ["A learned potential took the relaxation's first steps, and DFT finished it. No distortion of lower symmetry was looked for, except any that an order of spins or orbitals brings, so the crystal may be unstable against one.", "The values with spin–orbit coupling rest on a further run, with no atom moved. All the others leave it out.", "The hull is built from a list of measured and predicted phases of these elements, in the same method. Most of those were relaxed by a learned potential and then loosely by DFT, which in a few left the potential's cell as it was.", "In our tests the cohesive energies of 22 transition metals missed by 0.4 eV per atom on average, and a compound carries its elements' errors in proportion.", "The states at the Fermi level are averaged over about 0.1 eV.", "The formation energy is relative to hcp Y (ferromagnetic in r²SCAN, unlike the real metal; the moments lower that metal by about 40 meV per Y atom), hcp Ru and rhombohedral Sb.", "Our list of phases has no other structure of this formula, so none was compared."], "values": {"formation_energy_eV_per_atom": -0.465, "energy_above_hull_meV_per_atom": 180, "cohesive_energy_eV_per_atom": 4.83, "band_gap_eV": 0.0, "states_at_fermi_level_per_eV_per_atom": 0.44, "unenhanced_sommerfeld_coefficient_mJ_per_K2_per_mol_of_atoms": 1.03, "density_g_per_cm3": 8.47, "volume_Å3_per_atom": 20.97, "magnetic_order": "none", "formation_energy_with_spin_orbit_eV_per_atom": -0.46, "band_gap_with_spin_orbit_eV": 0.0, "states_at_fermi_level_with_spin_orbit_per_eV_per_atom": 0.44, "dimensions_of_bonding": 3, "is_polar": false, "nearest_neighbours_Å": {"Ru–Sb": 2.55, "Y–Sb": 3.41}, "neighbours": {"Y": "8 Sb at 3.41 Å and 8 Ru at 3.50 Å [2 more Sb at 4.03 Å]", "Ru": "4 Sb at 2.55 Å, 4 Ru at 3.10 Å and 4 Y at 3.50 Å", "Sb": "4 Ru at 2.55 Å, 1 Sb at 2.83 Å and 4 Y at 3.41 Å [1 more Y at 4.03 Å]"}, "lowest_mixture_of_other_formulas": [{"formula": "YSb", "space_group": "Fm-3m", "share_of_atoms": 0.4, "formation_energy_eV_per_atom": -1.399, "structure_is_from": "the Materials Project"}, {"formula": "RuSb2", "space_group": "Pnnm", "share_of_atoms": 0.3, "formation_energy_eV_per_atom": -0.286, "structure_is_from": "the Materials Project"}, {"formula": "Ru", "share_of_atoms": 0.3}], "energy_above_that_mixture_meV_per_atom": 180}, "structure": {"cell": {"a": 4.389, "c": 10.887}, "sites": [["Y", "2a", 0, 0, 0], ["Ru", "4d", 0, 0.5, 0.25], ["Sb", "4e", 0, 0, 0.3702]], "relaxed_in": "r²SCAN", "before_relaxation": {"source": "a guess, made by putting other elements into a known structure and scaling its cell", "space_group": "I4/mmm", "cell": {"a": 4.468, "c": 10.569}, "sites": [["Y", "2a", 0, 0, 0], ["Ru", "4d", 0, 0.5, 0.25], ["Sb", "4e", 0, 0, 0.374]]}}, "notes_on_the_results": {"notes": ["No lower state came from starting with parallel spins."]}, "run_times": {"relaxation_and_ground_state": ["The learned potential PET-MAD, first guess at the structure, which DFT may not use (5 atoms): 10 s on 4 vCPUs (AMD EPYC).", "r²SCAN single point, 5 runs (5 atoms): from 6 s (288 k-points, light settings) to 8 s (288 k-points, spin-polarised, light settings) on 4 vCPUs (AMD EPYC), summing to 36 s.", "r²SCAN relaxation (5 atoms, 400 k-points, 6 steps): 13 s on 4 vCPUs (AMD EPYC).", "r²SCAN single point with band energies (5 atoms, 512 k-points, bands at 184 k-points): 12 s on 4 vCPUs (AMD EPYC).", "r²SCAN single point with density of states (5 atoms, 243 k-points, 1,944-point k-mesh for the density of states): 12 s on 4 vCPUs (AMD EPYC).", "r²SCAN+SOC single point with density of states (5 atoms, 243 k-points, 1,944-point k-mesh for the density of states): 15 s on 16 vCPUs (AMD EPYC).", "Together these used 9.5 vCPU-minutes."]}}